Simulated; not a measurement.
{"formula": "C16H19NO2S", "space_group": "P-1", "property": "relaxed structure and formation energy", "method": {"name": "r²SCAN+rVV10", "program": "dft", "known_error": "On molecular and organic crystals with hydrogen in our tests, none with a Hubbard U, it put 14 formation energies 0.1 eV per atom below their measured enthalpies, and made volumes 5% too small, on average. Its competing phases and elements may have used any of our builds. Put on one zero, their energies agreed within 0.13 meV per atom in nine of ten, but about one magnetic run in fifty ended in another state."}, "notes": ["The hull is built from a list of measured and predicted phases of these elements, in the same method. Most of those were relaxed by a learned potential and then loosely by DFT, which in a few left the potential's cell as it was.", "The formation energy leaves out zero-point energy, which matters with so much hydrogen, and in our tests those of compounds rich in N–H bonds lay 0.06 to 0.19 eV per atom below their measured enthalpies.", "The cohesive energy is relative to free atoms, and not to free molecules.", "An organic compound can lie far above the hull and still keep, since its bonds change only over high barriers.", "The groups are judged by their atoms' distances, and leave out bonds to metals.", "A label such as C1 counts that element's sites, in the structure's order.", "The formation energy is relative to graphite, H₂ molecules, O₂ molecules, N₂ molecules and orthorhombic S₈.", "Our list of phases has no other structure of this formula, so none was compared.", "In a crystal of molecules, the gap in r²SCAN+rVV10 was typically 35 to 45% narrower than by G₀W₀ in our tests."], "structure": {"cell": {"a": 7.992, "b": 8.304, "c": 10.505, "alpha": 86.66, "beta": 89.47, "gamma": 86.52}, "sites": [["C", "2i", 0.015, 0.2798, 0.0946], ["C", "2i", 0.0772, 0.0022, 0.1684], ["C", "2i", 0.0937, 0.0212, 0.8325], ["C", "2i", 0.1304, 0.1546, 0.1303], ["C", "2i", 0.1558, 0.7448, 0.9018], ["C", "2i", 0.1848, 0.673, 0.5775], ["C", "2i", 0.2009, 0.8662, 0.2086], ["C", "2i", 0.2131, 0.8968, 0.8656], ["C", "2i", 0.233, 0.1761, 0.5336], ["C", "2i", 0.2825, 0.3746, 0.3491], ["C", "2i", 0.3681, 0.6536, 0.6088], ["C", "2i", 0.3468, 0.2728, 0.4496], ["C", "2i", 0.3958, 0.9289, 0.8612], ["C", "2i", 0.3896, 0.4562, 0.2679], ["C", "2i", 0.4374, 0.5588, 0.7129], ["C", "2i", 0.4806, 0.7362, 0.5305], ["H", "2i", 0.0564, 0.3978, 0.0641], ["H", "2i", 0.1122, 0.7303, 0.6529], ["H", "2i", 0.1357, 0.1408, 0.808], ["H", "2i", 0.1392, 0.7531, 0.2254], ["H", "2i", 0.133, 0.5564, 0.5652], ["H", "2i", 0.1671, 0.7477, 0.4893], ["H", "2i", 0.1488, 0.387, 0.3317], ["H", "2i", 0.1544, 0.2544, 0.5928], ["H", "2i", 0.1489, 0.1108, 0.4763], ["H", "2i", 0.2629, 0.1754, 0.1264], ["H", "2i", 0.2994, 0.8486, 0.1372], ["H", "2i", 0.2641, 0.8923, 0.2964], ["H", "2i", 0.3033, 0.0887, 0.5972], ["H", "2i", 0.3394, 0.5302, 0.1873], ["H", "2i", 0.3782, 0.6397, 0.9807], ["H", "2i", 0.4109, 0.0587, 0.8528], ["H", "2i", 0.4304, 0.812, 0.4505], ["H", "2i", 0.4589, 0.8748, 0.7796], ["H", "2i", 0.4626, 0.8797, 0.9464], ["O", "2i", 0.1587, 0.4259, 0.7851], ["O", "2i", 0.4206, 0.35, 0.9067], ["N", "2i", 0.2704, 0.6112, 0.9378], ["S", "2i", 0.3144, 0.4704, 0.8359]], "relaxed_in": "r²SCAN+rVV10", "before_relaxation": {"source": "a measured one from the Crystallography Open Database", "space_group": "P-1", "cell": {"a": 8.225, "b": 8.423, "c": 10.992, "alpha": 85.58, "beta": 88.97, "gamma": 84.43}, "sites": [["C", "2i", 0.01, 0.2758, 0.0994], ["C", "2i", 0.0762, 0.004, 0.1705], ["C", "2i", 0.0873, 0.02, 0.8323], ["C", "2i", 0.1231, 0.1523, 0.135], ["C", "2i", 0.1553, 0.7468, 0.9002], ["C", "2i", 0.1763, 0.6667, 0.5928], ["C", "2i", 0.1989, 0.8638, 0.2107], ["C", "2i", 0.2064, 0.8968, 0.866], ["C", "2i", 0.2728, 0.1922, 0.5425], ["C", "2i", 0.3063, 0.369, 0.3511], ["C", "2i", 0.3552, 0.6498, 0.6195], ["C", "2i", 0.3767, 0.281, 0.4509], ["C", "2i", 0.3816, 0.929, 0.866], ["C", "2i", 0.4025, 0.4451, 0.2657], ["C", "2i", 0.4299, 0.5647, 0.7203], ["C", "2i", 0.4587, 0.7247, 0.5349], ["H", "2i", 0.0436, 0.3757, 0.0747], ["H", "2i", 0.1163, 0.7044, 0.6623], ["H", "2i", 0.1186, 0.1217, 0.8109], ["H", "2i", 0.142, 0.7781, 0.2481], ["H", "2i", 0.143, 0.5648, 0.5755], ["H", "2i", 0.1549, 0.7419, 0.5235], ["H", "2i", 0.1936, 0.377, 0.3414], ["H", "2i", 0.1952, 0.2671, 0.5794], ["H", "2i", 0.2157, 0.1177, 0.5019], ["H", "2i", 0.2332, 0.169, 0.1351], ["H", "2i", 0.2595, 0.8277, 0.1409], ["H", "2i", 0.2726, 0.8971, 0.2683], ["H", "2i", 0.3413, 0.1354, 0.6044], ["H", "2i", 0.3545, 0.5035, 0.1981], ["H", "2i", 0.363, 0.632, 0.966], ["H", "2i", 0.3887, 0.0411, 0.8725], ["H", "2i", 0.4125, 0.7809, 0.4658], ["H", "2i", 0.4333, 0.8978, 0.7913], ["H", "2i", 0.4356, 0.8689, 0.9339], ["O", "2i", 0.1751, 0.4227, 0.7989], ["O", "2i", 0.4329, 0.3611, 0.9106], ["N", "2i", 0.27, 0.6121, 0.9369], ["S", "2i", 0.3207, 0.4749, 0.8431]]}}, "values": {"formation_energy_eV_per_atom": -0.156, "energy_above_hull_meV_per_atom": 153, "cohesive_energy_eV_per_atom": 4.8, "band_gap_eV": 3.58, "gap_is_direct": false, "least_direct_gap_eV": 3.59, "density_g_per_cm3": 1.38, "volume_Å3_per_atom": 8.91, "magnetic_order": "none", "covalent_groups_of_non_metals_per_formula_unit": {"C16H19NO2S": 1}, "dimensions_of_bonding": 0, "is_polar": false, "nearest_neighbours_Å": {"H–N": 1.02, "C–H": 1.08, "C–C": 1.38, "O–S": 1.44}, "neighbours": {"C1, C3, C4, C10, C14 and C16": "1 H at 1.08 to 1.09 Å and 2 C at 1.38 to 1.40 Å (C–C–C 120 to 124°)", "C2, C8, C11 and C12": "3 C at 1.39 to 1.50 Å", "C5": "2 C at 1.39 and 1.40 Å and 1 N at 1.43 Å", "C6, C7, C9 and C13": "3 H at 1.09 to 1.10 Å and 1 C at 1.50 Å", "C15": "2 C at 1.40 and 1.41 Å (121° apart) and 1 S at 1.77 Å", "H1, H2, H3, H4, H5, H6, H7, H8, H9, H10, H11, H12, H13, H14, H16, H17, H18 and H19": "1 C at 1.08 to 1.10 Å", "H15": "1 N at 1.02 Å, facing 1 O at 2.01 Å (N–H···O 166°)", "O1 and O2": "1 S at 1.44 to 1.45 Å", "N": "1 H at 1.02 Å, 1 C at 1.43 Å and 1 S at 1.65 Å (C–N–S 119°)", "S": "2 O at 1.44 and 1.45 Å (120° apart), 1 N at 1.65 Å and 1 C at 1.77 Å"}, "lowest_mixture_of_other_formulas": [{"formula": "CH4", "space_group": "I-43m", "share_of_atoms": 0.353, "formation_energy_eV_per_atom": -0.258, "structure_is_from": "the Materials Project"}, {"formula": "C", "share_of_atoms": 0.34}, {"formula": "H2O", "space_group": "R-3", "share_of_atoms": 0.154, "formation_energy_eV_per_atom": -1.067, "structure_is_from": "the Materials Project"}, {"formula": "(NH4)2S", "space_group": "Fm-3m", "share_of_atoms": 0.106, "formation_energy_eV_per_atom": -0.377, "structure_is_from": "OQMD"}, {"formula": "(NH4)2S5", "space_group": "P2_1/c", "share_of_atoms": 0.048, "formation_energy_eV_per_atom": -0.3, "structure_is_from": "the Materials Project"}], "energy_above_that_mixture_meV_per_atom": 153}, "measured": ["Measured at 299 K: a = 8.225 Å, b = 8.423 Å, c = 10.992 Å, α = 85.58°, β = 88.97° and γ = 84.43° (Nirmala et al., Acta Crystallographica E, 2010; COD 2225764). The relaxed volume is 8.1% smaller. In the measured cell, the relaxed fractional coordinates put the farthest atom 0.63 Å from its measured place."], "notes_on_the_results": {"notes": ["DFT reaches this structure both by itself and after a learned potential has taken the relaxation's first steps. No distortion of lower symmetry was looked for, except any that an order of spins or orbitals brings, so the crystal may be unstable against one.", "Its volume ends 8% smaller than in the measured structure from which it began. The calculation leaves out thermal and zero-point expansion.", "The strongest bonds, judged by their lengths, form separate C₁₆H₁₉O₂NS groups, and the shortest contact between those is H–O at 2.01 Å. Between atoms other than H it is O–N at 3.02 Å.", "No moments survive from a start with parallel spins.", "The band gap is indirect, from the zone-boundary point k = (0.5, 0, 0.5) to the zone-boundary point k = (0.5, 0, 0). At their nearest, the two edges' k-points lie 0.30 Å⁻¹ apart. The least direct gap lies at the zone-boundary point k = (0.5, 0, 0). Here k is in the reciprocal axes of the conventional cell."]}, "run_times": {"relaxation_and_ground_state": ["The learned potential PET-MAD, first guess at the structure, which DFT may not use (78 atoms): 2.3 min on 4 vCPUs (AMD EPYC).", "r²SCAN+rVV10 single point, 2 runs (78 atoms, spin-polarised): 19 s (12 k-points) and 28 s (18 k-points) on 16 vCPUs (Intel Xeon).", "r²SCAN+rVV10 relaxation, 4 runs (78 atoms): from 9 s (18 k-points, 2 steps) to 46 s (8 k-points, 12 steps) on 16 vCPUs, summing to 1.8 min.", "r²SCAN+rVV10 single point with band energies, 2 runs (78 atoms, 18 k-points): 17 s (bands at 38 k-points) and 23 s (bands at 66 k-points) on 16 vCPUs (AMD EPYC).", "Together these used 61 vCPU-minutes."]}}